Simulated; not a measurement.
{"formula": "Sr2MnRh3As4", "space_group": "P-4m2", "property": "altermagnetism and spin splitting", "method": {"name": "r²SCAN", "program": "dft", "known_error": "Its classing of a given order agreed with a second analysis for all 137 antiferromagnets in our tests, so it is as sure as the calculated order and structure."}, "notes": ["In the calculated order, spins are opposed in half of the Mn–Mn pairs at 4.35 Å and in all at 6.15 Å. The real crystal's pattern can be another.", "The remaining notes are on the crystal's structure and ground state.", "r²SCAN can give a metal moments that are too large, or that the real one lacks, and can choose the wrong order."], "structure": {"cell": {"a": 4.349, "c": 10.158}, "sites": [["Sr", "2g", 0, 0.5, 0.2579], ["Mn", "1a", 0, 0, 0], ["Rh", "1b", 0.5, 0.5, 0], ["Rh", "2g", 0, 0.5, 0.6123], ["As", "1c", 0.5, 0.5, 0.5], ["As", "1d", 0, 0, 0.5], ["As", "2g", 0, 0.5, 0.863]], "relaxed_in": "r²SCAN", "starting_structure": "a calculated one from the Alexandria database"}, "values": {"is_altermagnet": false, "largest_spin_moment_within_a_sphere_μB": 3.87}, "ground_state": {"method": "r²SCAN", "program": "dft", "energy_above_hull_meV_per_atom": 76, "magnetic_order": "antiferromagnetic"}, "notes_on_the_results": {"notes": ["It isn't an altermagnet, since a translation takes one spin's atoms to the other's, which makes the two spins' bands the same at every k-point. None of the orders that were searched is one."]}}